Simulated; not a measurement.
{"formula": "C5H8BF3N2", "space_group": "P2_1/m", "property": "band gap", "method": {"name": "HSE06, without phonons or spin–orbit coupling, but for the values that name the coupling", "program": "dft", "known_error": "In our tests on crystals of molecules or rare-gas atoms, HSE06's gap was 2 to 4.6 eV narrower than our G₀W₀'s and 3.8 narrower than one measured band gap, though 0.3 above one edge of absorption."}, "notes": ["Coordinates of k are in the reciprocal axes of the conventional cell."], "structure": {"cell": {"a": 7.045, "b": 6.638, "c": 7.396, "beta": 104.91}, "sites": [["C", "2e", 0.0621, 0.25, 0.4021], ["C", "2e", 0.2166, 0.25, 0.5558], ["C", "2e", 0.261, 0.25, 0.9023], ["C", "2e", 0.6954, 0.25, 0.3457], ["C", "2e", 0.9424, 0.25, 0.6542], ["H", "2e", 0.0558, 0.25, 0.2553], ["H", "2e", 0.3725, 0.25, 0.5707], ["H", "2e", 0.4137, 0.25, 0.8965], ["H", "2e", 0.7047, 0.25, 0.2012], ["H", "4f", 0.2311, 0.1161, 0.9753], ["H", "4f", 0.3825, 0.6163, 0.6276], ["B", "2e", 0.7829, 0.25, 0.7791], ["N", "2e", 0.14, 0.25, 0.7093], ["N", "2e", 0.8952, 0.25, 0.4657], ["F", "2e", 0.8776, 0.25, 0.9705], ["F", "4f", 0.3375, 0.5781, 0.2638]], "relaxed_in": "r²SCAN+rVV10", "starting_structure": "a measured one from the Crystallography Open Database"}, "values": {"band_gap_eV": 5.17, "gap_type": "direct", "valence_top_at": "Γ", "conduction_bottom_at": "Γ", "least_direct_gap_eV": 5.17, "band_gap_with_spin_orbit_eV": 5.17}, "ground_state": {"method": "r²SCAN+rVV10", "program": "dft", "energy_above_hull_meV_per_atom": 183, "band_gap_eV": 4.28, "magnetic_order": "none"}, "notes_on_the_results": {"notes": ["The valence bands are as high at the zone-boundary point k = (0, 0, 0.5), to within 0.01 eV.", "Spin–orbit coupling doesn't change the gap in r²SCAN on this structure, and so is taken not to change HSE06's.", "The remaining notes are on the crystal's structure and ground state.", "Its volume ends 6% smaller than in the measured structure from which it began. The calculation leaves out thermal and zero-point expansion."]}, "run_times": {"this_property": ["HSE06 single point with band energies (38 atoms, 3×3×3 k-mesh, bands at 7 k-points): 19 s on 16 vCPUs (AMD EPYC).", "r²SCAN single point (38 atoms, 30 k-points): 17 s on 4 vCPUs (Intel Xeon).", "r²SCAN single point (38 atoms, 120 k-points): 9 s on 16 vCPUs (AMD EPYC).", "r²SCAN single point with band energies, 2 runs (38 atoms, 30 k-points): 5 s (bands at 13 k-points) and 9 s (bands at 79 k-points) on 16 vCPUs (AMD EPYC).", "r²SCAN+SOC single point with band energies (38 atoms, 30 k-points, with a search for the band edges over many further k-points): 17 s on 16 vCPUs (AMD EPYC).", "Together these used 17 vCPU-minutes.", "Of these, the runs added for a study of the band edges with spin–orbit coupling (methods run: r²SCAN, r²SCAN+SOC) used 12 vCPU-minutes.", "A calculation may also rest on runs that weren't added for it."]}}